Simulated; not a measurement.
{"reaction": "[Hf(OH)₄(H₂O)₂] + C₃H₆O₃ ⇌ [Hf(C₃H₄O₃)(OH)₂(H₂O)₃] + H₂O", "what": "Exchange of hydroxide, oxide or water for C₃H₆O₃, to give Hf(IV) with 1 × L-lactate, at a net charge of 0", "ligand": {"name": "L-lactate", "as_a_neutral_molecule": "C₃H₆O₃", "SMILES_without_its_movable_protons,_and_with_its_donors_numbered": "[O-:1][C@@H](C)C([O-:2])=[O:3]"}, "about": "An equilibrium in water at 25 °C and infinite dilution, of the sort that decides what wet etches, cleans and polishes dissolve and keep in solution. A complex here has one central atom, and is given in its lowest form found, with whatever number of bound waters that has. Ions and ligands are crossed to fill series, so many of these species would really precipitate, polymerise or react further, or form too slowly to be seen, and none of that is considered.", "series": ["Exchange of hydroxide, oxide or water for C₃H₆O₃, to give M(IV) with 1 × L-lactate, at a net charge of 0", "Exchange of hydroxide, oxide or water for L, with a charge of 0, to give Hf(IV) with 1 × L, at a net charge of 0", "Exchange of hydroxide, oxide or water for C₃H₆O₃, to give Hf(IV) with n × L-lactate, at a net charge of 0", "Exchange of hydroxide, oxide or water for C₃H₆O₃, to give Hf(IV) with 1 × L-lactate, at a net charge of q"], "method": {"solvent": "There are two models of the water, both inside a continuum. The fuller one gives each solute 12 explicit outer waters, beyond any that are bound to its centre. The other has no outer waters. The continuum has no hydrogen bonds, and hydrates small or highly charged ions too weakly, so without outer waters a reaction that neutralises charge is often too favourable by many powers of ten.", "structures": "The learned potential OrbMol-v2, with a cheap continuum and corrections from DFT, searched the number of bound waters, the donors, the protons' places, the shape and the conformation. The lowest forms were then relaxed in B3LYP-D4 by PySCF, in C-PCM water with SMD's radii, with def2-SVP on H to F, def2-TZVP on heavier atoms (less the main groups' f functions), and diffuse functions on N, chalcogens and halogens. They were ranked by their free energy in ωB97M-V, the main method, less 8 kJ/mol for each bound water, which is our estimate of its gain from outer waters. The lowest was given outer waters, as were any close second and any likely form with one or two more bound waters, which may last only among outer ones. The lowest of those was then taken, by that method and the potential's vibrations, or by DFT's own where those were in doubt. It's used in every method. The model with no outer waters uses the form from which that cluster was begun, which needn't be its own lowest. Except under its clusters, a species is described below as it is with no outer waters.", "outer_waters": "The learned potential searched about 250 arrangements of the outer waters on that form, and B3LYP-D4 relaxed the whole of the likeliest cluster in which the solute keeps its protons and ligands. Its vibrations are from one-sided differences of DFT's forces, less the potential's estimate of their anharmonic error. A solute X has the chemical potential of X(H₂O)₁₂, less that of (H₂O)₁₂ at a twelfth of the liquid's concentration. One minimum so stands for the liquid's many arrangements. Bound waters may come off as it relaxes, which leaves more than 12 outer ones, and those further ones are subtracted at water's own chemical potential. The solute's conformation isn't searched again among the waters, so it may keep an inner hydrogen bond that they would really open. A free ligand, or an ion with only water's ligands, usually has the mean of two or three independent searches. Any CCSD(T) value with outer waters is ωB97M-V's, plus what CCSD(T) changes in the reaction without them, in which each proton is for this counted as H₃O⁺ less H₂O. There is none if a species has another form among the waters.", "free_energies": "All methods share the terms for nuclear motion: a rigid rotor with B3LYP-D4's unscaled harmonic vibrations, from differences of its forces, with Grimme's free-rotor entropy for modes under about 100 cm⁻¹. Small imaginary wavenumbers, which waters' nearly free turns often give, count as real. The terms include the spin's multiplicity and the symmetry number, which for a complex and its clusters is that of its donors on the nearest ideal polyhedron, halved if it's chiral and its ligand isn't. A linear complex has the whole molecule's, if that is larger. Other forms, conformers and orbital degeneracy aren't counted. Solutes are at 1 mol/L, and water is the pure liquid.", "stand_ins": "So it searched again, with a closed-shell element standing in for the centre, for the outer waters of [Hf(OH)₄(H₂O)₂], and for the outer waters of [Hf(C₃H₄O₃)(OH)₂(H₂O)₃]. DFT relaxed both results with the real element, and the second was taken if it was clearly lower or a new form.", "energies": "Final energies are single points by PySCF, in the def2-TZVPD basis with density fitting, in SMD's continuum of water at 25 °C, with SMD18's radii for Br and I and at least 2 Å for each metal. Elements past Kr have def2's scalar-relativistic core potentials, and there is no other relativity, no spin–orbit coupling and no counterpoise correction. The second continuum is C-PCM, with 1.2 times the van der Waals radii (1.32 Å for H, and at least 2.4 Å for metals) and no surface tensions. The values in a vacuum are on the same structures. There most ions with two or more negative charges don't bind their last electrons, which only the basis holds in. CCSD(T) is a composite estimate of its basis limit in a vacuum, with ωB97M-V's solvation energy added: Hartree–Fock in quadruple zeta, MP2's correlation extrapolated from triple and quadruple zeta (both by PySCF), and Psi4's DLPNO-CCSD(T) less its local MP2 in triple zeta, with its normal cut-offs, but for a tight one on pairs and looser ones on triples. The bases are jun-cc-pV(n+d)Z for H, B to F and Al to Cl, cc-pwCVnZ for the d block, and aug-cc-pwCVnZ less its highest diffuse shell for the heavier p block, with core potentials from Cu on. The d block's outer cores and the heavier p block's d shells are correlated, and other cores are frozen. On 14 small reactions of ours, the local approximation was 0.014 eV (0.6% of their mean size) from canonical CCSD(T) on average, and at most 0.04 eV (3%), and bound every complex a little too weakly.", "water": "With outer waters, a water molecule's chemical potential is the step from (H₂O)₁₂ to (H₂O)₁₃, by the means of about 16 searches of each. Without them, it's that of one molecule in the continuum, at 55.34 mol/L.", "properties": "Charges, spins and Wiberg's bond orders are of ωB97M-V's orbitals in SMD, in intrinsic atomic orbitals that are built on the free atoms' Hartree–Fock orbitals. The frontier levels are that calculation's too, where the lowest empty one is often a diffuse state, and the dipole is about the centre of mass.", "tests": "Of 464 species that were searched again with twice the starts, 13 came out over 14 kJ/mol lower with outer waters, which is 2.5 powers of ten in a constant, and 13 as much higher. The largest fall was 25 kJ/mol. Of 925 searches of outer waters on ions that had several, 1 ended over 25 kJ/mol above their middle one, or the lower of two. Such a stray is left out, but wouldn't be noticed in a complex with a ligand, which nearly always has only one. In 189 reactions with no outer waters, ωB97M-V/def2-QZVPPD was 2.9 kJ/mol from the main method on average (4.2% of their free energies' mean size). In 189 reactions with no outer waters, ωB97M-V by Psi4 was 0.9 kJ/mol from the main method on average (1.3% of their free energies' mean size).", "runs": "The runs below include those on rival forms, whose warnings needn't apply to the forms that are used."}, "results": [{"model": "with 12 outer waters", "equation": "[Hf(OH)₄(H₂O)₂] + C₃H₆O₃ ⇌ [Hf(C₃H₄O₃)(OH)₂(H₂O)₃] + H₂O", "known_error": "We found too few measured constants of this sort to check it. As a rough guide, this is the check of our binding constants. Against 553 binding constants that were measured, or follow from measured constants, ωB97M-V's values with 12 outer waters were 2.5 powers of ten off on average (50% of their mean size), with a mean error of +1.8.", "scatter": "Independent searches of one solute's outer waters scatter by about 6 kJ/mol, which here is a standard deviation of about 1.3 in the value.", "log₁₀ K of exchange": {"ωB97M-V": 9.7, "PBE0-D3(BJ)": 8.3, "r²SCAN-D4": 8.9, "CCSD(T)": 9.5}, "agreement": "The 4 methods agree in sign, and span 1.4, or 14% of ωB97M-V's value. They share the structures and the model of the water, whose errors aren't in that spread."}, {"model": "with no outer waters", "equation": "[Hf(OH)₄(H₂O)₂] + C₃H₆O₃ ⇌ [Hf(C₃H₄O₃)(OH)₂(H₂O)₃] + H₂O", "known_error": "We found too few measured constants of this sort to check it. As a rough guide, this is the check of our binding constants. Against 553 binding constants that were measured, or follow from measured constants, ωB97M-V's values with no outer waters were 9.3 powers of ten off on average (185% of their mean size), with a mean error of +9.3.", "log₁₀ K of exchange": {"ωB97M-V": 5.4, "PBE0-D3(BJ)": 4.4, "r²SCAN-D4": 4.9, "LC-ωPBE-D3(BJ)": 4.9, "CCSD(T)": 5.2}, "agreement": "The 5 methods agree in sign, and span 1.0, or 19% of ωB97M-V's value. They share the structures and the model of the water, whose errors aren't in that spread.", "in_another_continuum": {"ωB97M-V in C-PCM": 5.0}}], "free_energy's_parts_kJ_per_mol": {"ωB97M-V energy in a vacuum": -88.3, "ωB97M-V SMD solvation": 30.1, "B3LYP-D4 nuclear motion, with spin and symmetry": 27.6, "total with no outer waters": -30.6, "ωB97M-V change to the model with outer waters": -24.7, "total with 12 outer waters": -55.2}, "species": [{"species": "[Hf(OH)₄(H₂O)₂]", "spin": "singlet", "coordination_number": 6, "shape": "distorted octahedral", "opposite_each_other": ["H₂O and OH", "H₂O and OH", "OH and OH"], "bonds_to_the_centre": [{"donor": "OH", "B3LYP-D4_lengths_Å": [2.021, 2.024, 2.038, 2.04], "ωB97M-V_bond_orders": [0.82, 0.81, 0.76, 0.76]}, {"donor": "H₂O", "B3LYP-D4_lengths_Å": [2.356, 2.368], "ωB97M-V_bond_orders": [0.29, 0.28]}], "ωB97M-V_charges_e": {"Hf": 1.69, "H₂O, on average": 0.17, "OH, on average": -0.51}, "most_positive_proton": {"on": "O", "ωB97M-V_charge_e": 0.435, "B3LYP-D4_bond_length_Å": 0.971}, "ωB97M-V_levels_eV": {"highest filled": -10.552, "lowest empty": 0.599}, "ωB97M-V_dipole_D": 15.72, "ωB97M-V_SMD_solvation_energy_kJ_per_mol": -217.2, "CCSD_T1_diagnostic": 0.015, "B3LYP-D4_zero_point_energy_kJ_per_mol": 253.5, "symmetry_number": 2, "searched": {"relaxations by the learned potential": 264, "constitutions ranked by DFT": 9, "forms that DFT began to relax": 6}, "other_forms": [{"form": "[Hf(OH)₄(H₂O)]", "spin": "singlet", "shape": "trigonal bipyramidal", "donors": {"OH": 4, "H₂O": 1}, "free_energy_above_it_with_no_outer_waters_kJ_per_mol": {"ωB97M-V": 10.7, "PBE0-D3(BJ)": 4.7, "r²SCAN-D4": 11.2, "LC-ωPBE-D3(BJ)": 7.1}}], "its_clusters_with_outer_waters": [{"hydrogen_bonds_given_to_the_outer_waters": 7, "hydrogen_bonds_taken_from_them": 5, "ωB97M-V_charge_on_them_e": 0.03, "B3LYP-D4_bonds_to_the_centre_Å": {"OH": [1.998, 2.036, 2.067, 2.097], "H₂O": [2.283, 2.369]}, "ωB97M-V_chemical_potential_less_that_with_no_outer_waters_kJ_per_mol": -18.2}, {"hydrogen_bonds_given_to_the_outer_waters": 8, "hydrogen_bonds_taken_from_them": 5, "ωB97M-V_charge_on_them_e": 0.0, "B3LYP-D4_bonds_to_the_centre_Å": {"OH": [2.013, 2.021, 2.071, 2.114], "H₂O": [2.293, 2.334]}, "ωB97M-V_chemical_potential_less_that_with_no_outer_waters_kJ_per_mol": -17.4}, {"hydrogen_bonds_given_to_the_outer_waters": 6, "hydrogen_bonds_taken_from_them": 4, "ωB97M-V_charge_on_them_e": 0.13, "B3LYP-D4_bonds_to_the_centre_Å": {"OH": [2.0, 2.057, 2.061, 2.087], "H₂O": [2.28, 2.326]}, "ωB97M-V_chemical_potential_less_that_with_no_outer_waters_kJ_per_mol": -18.5}]}, {"species": "C₃H₆O₃", "spin": "singlet", "the_ligands'_movable_protons_are_on": {"alcohol O": 1, "carboxyl O": 1}, "most_positive_proton": {"on": "O", "ωB97M-V_charge_e": 0.423, "B3LYP-D4_bond_length_Å": 0.983}, "ωB97M-V_most_negative_donor's_charge_e": -0.63, "ωB97M-V_levels_eV": {"highest filled": -10.341, "lowest empty": 0.957}, "ωB97M-V_dipole_D": 5.71, "ωB97M-V_SMD_solvation_energy_kJ_per_mol": -52.0, "CCSD_T1_diagnostic": 0.0137, "B3LYP-D4_zero_point_energy_kJ_per_mol": 247.4, "symmetry_number": 1, "searched": {"relaxations by the learned potential": 132, "constitutions ranked by DFT": 1, "forms that DFT began to relax": 4}, "its_clusters_with_outer_waters": [{"hydrogen_bonds_given_to_the_outer_waters": 2, "hydrogen_bonds_taken_from_them": 3, "ωB97M-V_charge_on_them_e": 0.04, "ωB97M-V_chemical_potential_less_that_with_no_outer_waters_kJ_per_mol": 10.1}, {"hydrogen_bonds_given_to_the_outer_waters": 2, "hydrogen_bonds_taken_from_them": 3, "ωB97M-V_charge_on_them_e": 0.05, "ωB97M-V_chemical_potential_less_that_with_no_outer_waters_kJ_per_mol": 19.7}, {"hydrogen_bonds_given_to_the_outer_waters": 2, "hydrogen_bonds_taken_from_them": 3, "ωB97M-V_charge_on_them_e": 0.04, "ωB97M-V_chemical_potential_less_that_with_no_outer_waters_kJ_per_mol": 4.3}]}, {"species": "[Hf(C₃H₄O₃)(OH)₂(H₂O)₃]", "spin": "singlet", "coordination_number": 7, "shape": "pentagonal bipyramidal", "opposite_each_other": ["H₂O and OH"], "bonds_to_the_centre": [{"donor": "alcohol O of C₃H₄O₃", "B3LYP-D4_lengths_Å": [2.072], "ωB97M-V_bond_orders": [0.68]}, {"donor": "carboxyl O of C₃H₄O₃", "B3LYP-D4_lengths_Å": [2.2], "ωB97M-V_bond_orders": [0.45]}, {"donor": "OH", "B3LYP-D4_lengths_Å": [2.011, 2.069], "ωB97M-V_bond_orders": [0.84, 0.72]}, {"donor": "H₂O", "B3LYP-D4_lengths_Å": [2.311, 2.321, 2.331], "ωB97M-V_bond_orders": [0.33, 0.33, 0.3]}], "ωB97M-V_charges_e": {"Hf": 1.69, "C₃H₄O₃": -1.23, "H₂O, on average": 0.18, "OH, on average": -0.5}, "most_positive_proton": {"on": "O", "ωB97M-V_charge_e": 0.439, "B3LYP-D4_bond_length_Å": 0.971}, "ωB97M-V_levels_eV": {"highest filled": -9.6, "lowest empty": 0.618}, "ωB97M-V_dipole_D": 15.59, "ωB97M-V_SMD_solvation_energy_kJ_per_mol": -208.3, "CCSD_T1_diagnostic": 0.0149, "B3LYP-D4_zero_point_energy_kJ_per_mol": 446.5, "symmetry_number": 1, "searched": {"relaxations by the learned potential": 176, "constitutions ranked by DFT": 32, "forms that DFT began to relax": 9}, "other_forms": [{"form": "[Hf(C₃H₅O₃)(OH)₃(H₂O)]", "spin": "singlet", "shape": "octahedral", "donors": {"alcohol OH of C₃H₅O₃": 1, "carboxyl O of C₃H₅O₃": 1, "OH": 3, "H₂O": 1}, "the_ligands'_movable_protons_are_on": {"alcohol O, bound to the centre": 1}, "free_energy_above_it_with_no_outer_waters_kJ_per_mol": {"ωB97M-V": -14.9, "PBE0-D3(BJ)": -21.7, "r²SCAN-D4": -13.9, "LC-ωPBE-D3(BJ)": -22.1}}, {"form": "[Hf(C₃H₄O₃)(OH)₂(H₂O)₂]", "spin": "singlet", "shape": "octahedral", "donors": {"alcohol O of C₃H₄O₃": 1, "carboxyl O of C₃H₄O₃": 1, "OH": 2, "H₂O": 2}, "free_energy_above_it_with_no_outer_waters_kJ_per_mol": {"ωB97M-V": -12.9, "PBE0-D3(BJ)": -20.3, "r²SCAN-D4": -14.2, "LC-ωPBE-D3(BJ)": -18.9}}], "B3LYP-D4_harmonic_wavenumbers_cm⁻¹": "16i 48 76 90 110 133 142 146 156 165 175 184 188 195 205 230 241 247 252 272 277 291 299 312 330 364 417 433 440 466 511 520 544 564 572 589 659 672 777 872 942 1061 1116 1150 1299 1329 1364 1386 1444 1446 1529 1560 1566 1644 2983 3030 3116 3128 3708 3743 3755 3812 3826 3833 3835 3855", "B3LYP-D4_atoms_Å": "Hf 0.000 0.000 0.000; O -1.411 -1.243 0.872; C -1.305 -2.640 0.873; C -2.524 -3.302 0.225; C -0.005 -3.055 0.168; O 0.685 -2.068 -0.305; O 0.338 -4.241 0.076; H -1.217 -3.014 1.914; H -2.622 -2.986 -0.827; H -2.443 -4.399 0.259; H -3.436 -3.005 0.764; O -1.734 1.239 0.920; O -1.054 -0.505 -2.017; O 1.970 -0.034 -1.209; O 0.186 1.835 -0.938; O 1.095 0.292 1.661; H 1.799 0.953 1.721; H -2.216 1.905 0.403; H 2.206 -0.873 -1.637; H -1.676 -1.250 -2.052; H -0.443 2.563 -0.863; H -2.390 0.586 1.222; H -1.448 0.214 -2.535; H 2.039 0.665 -1.879", "forms_compared_with_outer_waters": {"about": "Each is from its own search, and as DFT left it. Their free energies are by ωB97M-V and the learned potential's vibrations, and are unsure by about 10 kJ/mol. ", "forms": [{"form": "[Hf(C₃H₄O₃)(OH)₂(H₂O)₃]", "spin": "singlet", "shape": "pentagonal bipyramidal", "donors": {"alcohol O of C₃H₄O₃": 1, "carboxyl O of C₃H₄O₃": 1, "H₂O": 3, "OH": 2}, "free_energy_kJ_per_mol": 0}, {"form": "[Hf(C₃H₄O₃)(OH)₂(H₂O)₂]", "spin": "singlet", "shape": "octahedral", "donors": {"alcohol O of C₃H₄O₃": 1, "carboxyl O of C₃H₄O₃": 1, "OH": 2, "H₂O": 2}, "free_energy_kJ_per_mol": 4}, {"form": "[Hf(C₃H₅O₃)(OH)₃(H₂O)₂]", "spin": "singlet", "shape": "capped octahedral", "donors": {"alcohol OH of C₃H₅O₃": 1, "carboxyl O of C₃H₅O₃": 1, "OH": 3, "H₂O": 2}, "the_ligands'_movable_protons_are_on": {"alcohol O, bound to the centre": 1}, "free_energy_kJ_per_mol": 11}, {"form": "[Hf(C₃H₅O₃)(OH)₃(H₂O)]", "spin": "singlet", "shape": "octahedral", "donors": {"alcohol OH of C₃H₅O₃": 1, "carboxyl O of C₃H₅O₃": 1, "OH": 3, "H₂O": 1}, "the_ligands'_movable_protons_are_on": {"alcohol O, bound to the centre": 1}, "free_energy_kJ_per_mol": 15}]}, "its_clusters_with_outer_waters": [{"hydrogen_bonds_given_to_the_outer_waters": 8, "hydrogen_bonds_taken_from_them": 8, "ωB97M-V_charge_on_them_e": -0.05, "B3LYP-D4_bonds_to_the_centre_Å": {"alcohol O of C₃H₄O₃": [2.102], "carboxyl O of C₃H₄O₃": [2.205], "OH": [2.051, 2.167], "H₂O": [2.226, 2.239, 2.258]}, "ωB97M-V_chemical_potential_less_that_with_no_outer_waters_kJ_per_mol": -40.4}], "the_first_cluster's_B3LYP-D4_atoms_Å": "Hf 0.000 0.000 0.000; O -1.251 -1.529 0.719; C -0.883 -2.887 0.742; C -1.839 -3.759 -0.077; C 0.542 -3.009 0.218; O 1.051 -1.925 -0.230; O 1.152 -4.100 0.223; H -0.870 -3.257 1.786; H -1.843 -3.440 -1.131; H -1.537 -4.815 -0.026; H -2.860 -3.672 0.321; O -1.919 0.971 0.625; O -0.970 -0.344 -2.009; O 1.873 0.250 -1.177; O 0.221 2.105 -0.466; O 0.886 0.240 1.835; H 1.455 1.021 1.957; H -2.051 1.946 0.772; H 2.497 -0.461 -1.499; H -1.927 -0.634 -2.011; H -0.467 2.721 -0.168; H -2.750 0.480 0.809; H -0.912 0.457 -2.593; H 2.206 1.125 -1.486; O 1.807 2.943 1.651; H 2.583 3.455 1.379; H 1.323 2.716 0.818; O 0.367 -6.210 1.821; H 0.329 -6.985 1.242; H 0.606 -5.463 1.222; O -0.414 3.518 3.238; H 0.443 3.422 2.765; H -0.622 2.600 3.534; O -3.540 -1.120 -1.982; H -4.103 -0.468 -2.427; H -3.803 -1.084 -1.033; O 3.621 -3.925 -0.916; H 3.703 -4.669 -1.532; H 2.723 -4.024 -0.507; O -1.879 3.589 0.972; H -1.420 3.667 1.853; H -2.678 4.134 1.022; O 1.641 -1.954 3.261; H 1.369 -1.152 2.747; H 1.058 -1.956 4.034; O 3.654 -1.480 -2.124; H 3.495 -1.624 -3.069; H 3.634 -2.386 -1.717; O -0.878 0.818 3.836; H -0.275 0.535 3.101; H -1.766 0.585 3.525; O 2.467 2.863 -1.756; H 2.277 3.099 -2.677; H 1.585 2.840 -1.308; O -3.787 -0.956 0.760; H -4.331 -1.334 1.465; H -2.864 -1.346 0.850; O -0.557 2.071 -3.130; H -1.364 2.595 -3.243; H -0.270 2.234 -2.197"}], "run_times": ["a search by a learned potential (OrbMol-v2, with a cheap continuum), with single points by B3LYP-D4 in C-PCM water in PySCF, 3 runs (3 to 18 atoms): 18 to 164 s each on 8 vCPUs (AMD EPYC).", "relaxation of the likeliest forms by B3LYP-D4 in C-PCM water, in PySCF, 2 runs (18 to 24 atoms): 314 to 986 s each on 8 vCPUs (AMD EPYC, Intel Xeon).", "a search by a learned potential (OrbMol-v2, with a cheap continuum), with single points and forces by B3LYP-D4 in C-PCM water in PySCF, 2 runs (21 to 30 atoms): 214 to 1,313 s each on 8 vCPUs (AMD EPYC).", "relaxation of the likeliest forms by B3LYP-D4 in C-PCM water, in PySCF, 2 runs (3 to 12 atoms): 17 to 184 s each on 4 vCPUs (AMD EPYC).", "vibrations by B3LYP-D4 in C-PCM water, in PySCF, 3 runs (3 to 12 atoms): 5 to 464 s each on 4 vCPUs (AMD EPYC).", "def2-TZVPD single points in PySCF, in four functionals in SMD water, and in ωB97M-V also in C-PCM and a vacuum, 13 runs (3 to 24 atoms): 11 to 974 s each on 4 vCPUs (AMD EPYC, Intel Xeon).", "vibrations by B3LYP-D4 in C-PCM water, in PySCF, 4 runs (15 to 24 atoms): 211 to 912 s each on 16 vCPUs (AMD EPYC, Intel Xeon).", "a search for forms with more bound waters by a learned potential (OrbMol-v2, with a cheap continuum), with single points by B3LYP-D4 in C-PCM water in PySCF, 2 runs (21 to 27 atoms): 96 to 123 s each on 8 vCPUs (AMD EPYC).", "a search of outer waters by a learned potential (OrbMol-v2, with a cheap continuum), 10 runs (48 to 60 atoms): 484 to 1,167 s each on 32 vCPUs (AMD EPYC, Intel Xeon).", "relaxation with outer waters by B3LYP-D4 in C-PCM water, in PySCF, 17 runs (48 to 60 atoms): 517 to 2,099 s each on 16 vCPUs (AMD EPYC, Intel Xeon).", "a search of outer waters by a learned potential (OrbMol-v2, with a cheap continuum), with a closed-shell stand-in for the centre, 7 runs (51 to 60 atoms): 645 to 1,907 s each on 32 vCPUs (AMD EPYC, Intel Xeon).", "vibrations with outer waters by B3LYP-D4 in C-PCM water, in PySCF, 12 runs (48 to 60 atoms): 1,506 to 2,733 s each on 32 vCPUs (AMD EPYC, Intel Xeon).", "def2-TZVPD single points in PySCF, in three functionals in SMD water, 6 runs (48 to 51 atoms): 724 to 1,152 s each on 16 vCPUs (AMD EPYC, Intel Xeon).", "def2-TZVPD single points in PySCF, in three functionals in SMD water, 4 runs (57 to 60 atoms): 776 to 1,190 s each on 32 vCPUs (AMD EPYC, Intel Xeon)."]}